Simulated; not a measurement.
{"formula": "Tl4TeSe2", "space_group": "Cmcm", "property": "orbital make-up of the electronic states", "method": {"name": "r²SCAN+rVV10, with Löwdin's projections of the states", "program": "our DFT code", "known_error": "In our tests on 61 crystals, our DFT code and VASP agreed within 0.05 eV on a centre and 1 point on a share nine times in ten, but another choice of orbitals often changes a share by 10 to 60% of itself, and typically moves a centre by 0.1 eV, or by 0.3 for an early metal's d and 0.7 for a metal's p."}, "notes": ["Our DFT code projects the states on free atoms' orbitals, made orthogonal by Löwdin's method, and our own script averages over energy, so counts and shares are approximate.", "A shell's centre is the mean energy of the middle 80% of its filled states, over all its element's atoms, and its marks are the means around their 10% and 90% points. Its count includes its share of the bonds, so a formally empty shell has one too.", "Energies are from the Fermi level, and states are counted down to −17 eV. A shell may have gaps between its marks, so its centre is a mean and needn't be a level. Weight in a distant band can pull a mark far out, and the centre too.", "Densities of states are of both spins, and are converged to about 5%, except beside narrow peaks and in dips. Those at the Fermi level are averaged over about 0.1 eV, so beside a steep edge they take in its tail.", "The rest of the states lies in shells that aren't named, such as most elements' outer s, or in no orbital, as between the atoms.", "These states are calculated without spin–orbit coupling, which would split Se 4p, Te 5p and Tl 6p."], "caution": "The crystal's structure or ground state is in some doubt; see the notes after the results.", "structure": {"cell": {"a": 4.557, "b": 14.99, "c": 13.315}, "sites": [["Tl", "4a", 0, 0, 0], ["Tl", "4c", 0, 0.456, 0.25], ["Tl", "8f", 0, 0.2723, 0.6241], ["Te", "4c", 0, 0.0779, 0.25], ["Se", "8f", 0, 0.3589, 0.0788]], "relaxed_in": "r²SCAN+rVV10", "starting_structure": "a calculated one from the Alexandria database"}, "values": {"filled_shells": {"Tl 6s": {"electrons_per_atom": 1.7, "centre_eV": -5.28, "lower_mark_eV": -7.5, "upper_mark_eV": -1.2}, "Tl 6p": {"electrons_per_atom": 1.2, "centre_eV": null, "lower_mark_eV": null, "upper_mark_eV": -1.3}, "Te 5s": {"electrons_per_atom": 1.7, "centre_eV": -11.06, "lower_mark_eV": -12.5, "upper_mark_eV": -7.4}, "Te 5p": {"electrons_per_atom": 4.2, "centre_eV": -2.41, "lower_mark_eV": -5.8, "upper_mark_eV": -0.9}, "Se 4p": {"electrons_per_atom": 4.5, "centre_eV": -2.49, "lower_mark_eV": -6.0, "upper_mark_eV": -0.9}}, "states_at_the_fermi_level_per_eV_per_atom": 0.13, "mean_states_per_eV_per_atom_in_ranges_from_the_fermi_level": {"−1.5 to 0 eV": 0.43, "−0.3 to 0 eV": 0.19, "0 to 0.3 eV": 0.16, "0 to 1.5 eV": 0.2}, "shares_at_the_fermi_level_percent": {"Tl 6s": 27, "Te 5p": 26, "Se 4p": 26, "Tl 6p": 16, "the rest": 4}, "states_at_the_fermi_level_per_eV_per_atom_of_its_element": {"Tl 6s": 0.064, "Tl 6p": 0.039, "Te 5s": 0.003, "Te 5p": 0.25, "Se 4p": 0.12}}, "ground_state": {"method": "r²SCAN+rVV10", "program": "our DFT code", "energy_above_hull_meV_per_atom": 32, "magnetic_order": "none"}, "notes_on_the_results": {"notes": ["Part of Tl 6p lies far down, among the s bands, which pull its lower mark down to −12.5 eV, and can pull its centre too, which comes out at −4.27 eV, so neither is given as a value.", "Within 1.5 eV of the Fermi level the density of states, per eV and atom and averaged over about 0.1 eV, is highest (0.69) at −1.00 eV. Within 1.5 eV of the Fermi level it is lowest (0.018) at +1.25 eV.", "The remaining notes are on the crystal's structure and ground state.", "The ground state's bands, in r²SCAN+rVV10, touch or overlap only slightly, and that functional can close a real gap."]}, "run_times": {"this_property": ["Our DFT code, r²SCAN+rVV10 single point with density of states (14 atoms, 192 k-points, 1,125-point k-mesh for the density of states): 2.2 min on 16 vCPUs (Intel Xeon)."]}}